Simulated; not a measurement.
{"formula": "C4H12O3Si", "space_group": "P2_1/c", "property": "relaxed structure and formation energy", "method": {"name": "r²SCAN+rVV10", "program": "dft", "known_error": "On molecular and organic crystals with hydrogen in our tests, none with a Hubbard U, it put 14 formation energies 0.1 eV per atom below their measured enthalpies, and made volumes 5% too small, on average. Its competing phases and elements may have used any of our builds. Put on one zero, their energies agreed within 0.13 meV per atom in nine of ten, but about one magnetic run in fifty ended in another state."}, "notes": ["The hull is built from a list of measured and predicted phases of these elements, in the same method. Most of those were relaxed by a learned potential and then loosely by DFT, which in a few left the potential's cell as it was.", "The formation energy leaves out zero-point energy, which matters with so much hydrogen.", "The cohesive energy is relative to free atoms, and not to free molecules.", "An organic compound can lie far above the hull and still keep, since its bonds change only over high barriers.", "The groups are judged by their atoms' distances, and leave out bonds to metals.", "A label such as H1 counts that element's sites, in the structure's order.", "Our list of phases has no other structure of this formula, so none was compared.", "In a crystal of molecules, the gap in r²SCAN+rVV10 was typically 35 to 45% narrower than by G₀W₀ in our tests."], "values": {"formation_energy_eV_per_atom": -0.425, "energy_above_hull_meV_per_atom": 355, "cohesive_energy_eV_per_atom": 4.04, "band_gap_eV": 5.47, "gap_is_direct": false, "least_direct_gap_eV": 5.49, "density_g_per_cm3": 1.31, "volume_Å3_per_atom": 8.62, "magnetic_order": "none", "covalent_groups_of_non_metals_per_formula_unit": {"C4H12O3Si": 1}, "dimensions_of_bonding": 0, "is_polar": false, "nearest_neighbours_Å": {"H–O": 0.98, "H–C": 1.09, "Si–C": 1.86}, "neighbours": {"H1, H2, H3, H5, H7, H9, H10, H11 and H12": "1 C at 1.09 to 1.10 Å", "H4, H6 and H8": "1 O at 0.98 to 0.99 Å, facing 1 O at 1.68 to 1.72 Å (O–H···O 160 to 179°)", "Si": "4 C (1 at 1.86 and 3 at 1.88 Å) [SiC₄ tetrahedron, angles 104 to 114°]", "C1, C2 and C4": "2 H at 1.10 Å (106 to 107° apart), 1 O at 1.43 to 1.44 Å and 1 Si at 1.88 Å (O–C–Si 110 to 114°)", "C3": "3 H at 1.09 Å and 1 Si at 1.86 Å", "O1, O2 and O3": "1 H at 0.98 to 0.99 Å and 1 C at 1.43 to 1.44 Å"}, "lowest_mixture_of_other_formulas": [{"formula": "CH4", "space_group": "I-43m", "share_of_atoms": 0.625, "formation_energy_eV_per_atom": -0.258, "structure_is_from": "the Materials Project"}, {"formula": "H2O", "space_group": "R-3", "share_of_atoms": 0.15, "formation_energy_eV_per_atom": -1.067, "structure_is_from": "the Materials Project"}, {"formula": "SiO2", "space_group": "P3_221", "share_of_atoms": 0.15, "formation_energy_eV_per_atom": -3.055, "structure_is_from": "the Materials Project"}, {"formula": "C", "share_of_atoms": 0.075}], "energy_above_that_mixture_meV_per_atom": 355}, "measured": ["Measured at 100 K: a = 7.240 Å, b = 8.482 Å, c = 11.985 Å and β = 99.43° (Troegel et al., Organometallics, 2009; COD 4070006). The relaxed volume is 5.1% smaller. In the measured cell, the relaxed fractional coordinates put every atom but H within 0.18 Å of its measured place, and every H within 0.38 Å. A measured place of H is often rough, above all where it was found with X-rays, which hardly see H and put it too near the atom that it is bonded to.", "Measured: volume 9.08 Å³/atom (100 K, diffraction)."], "structure": {"cell": {"a": 7.151, "b": 8.208, "c": 11.909, "beta": 99.55}, "sites": [["H", "4e", -0.0039, 0.1429, 0.0277], ["H", "4e", 0.0266, 0.648, 0.002], ["H", "4e", 0.1222, 0.1408, 0.2145], ["H", "4e", 0.1784, 0.6234, 0.7589], ["H", "4e", 0.1745, 0.0062, 0.7629], ["H", "4e", 0.2843, 0.7317, 0.5944], ["H", "4e", 0.285, 0.5644, 0.3986], ["H", "4e", 0.3333, 0.6336, 0.9375], ["H", "4e", 0.3656, 0.1113, 0.2644], ["H", "4e", 0.356, 0.1053, 0.5736], ["H", "4e", 0.4168, 0.0461, 0.8111], ["H", "4e", 0.4143, 0.1863, 0.0939], ["Si", "4e", 0.2209, 0.2331, 0.9033], ["C", "4e", 0.0111, 0.7329, 0.5415], ["C", "4e", 0.2249, 0.1074, 0.2902], ["C", "4e", 0.2782, 0.0366, 0.8382], ["C", "4e", 0.4022, 0.2138, 0.5317], ["O", "4e", 0.1722, 0.7012, 0.6276], ["O", "4e", 0.1851, 0.5537, 0.8269], ["O", "4e", 0.4182, 0.6826, 0.0028]], "relaxed_in": "r²SCAN+rVV10", "before_relaxation": {"source": "a measured one from the Crystallography Open Database", "space_group": "P2_1/c", "cell": {"a": 7.24, "b": 8.482, "c": 11.985, "beta": 99.43}, "sites": [["H", "4e", 0.0018, 0.156, 0.0114], ["H", "4e", 0.0169, 0.6615, 0.0079], ["H", "4e", 0.1346, 0.1318, 0.2242], ["H", "4e", 0.1788, 0.6054, 0.7766], ["H", "4e", 0.1912, 0.0275, 0.7724], ["H", "4e", 0.242, 0.7336, 0.6086], ["H", "4e", 0.2825, 0.5335, 0.3922], ["H", "4e", 0.346, 0.6457, 0.9539], ["H", "4e", 0.3489, 0.1028, 0.265], ["H", "4e", 0.3712, 0.1133, 0.5626], ["H", "4e", 0.405, 0.0552, 0.8158], ["H", "4e", 0.413, 0.2064, 0.0836], ["Si", "4e", 0.2283, 0.2405, 0.901], ["C", "4e", 0.0009, 0.7387, 0.5447], ["C", "4e", 0.2275, 0.1046, 0.2892], ["C", "4e", 0.2834, 0.0493, 0.8377], ["C", "4e", 0.4072, 0.2097, 0.5282], ["O", "4e", 0.1571, 0.7134, 0.633], ["O", "4e", 0.1867, 0.55, 0.8287], ["O", "4e", 0.412, 0.6896, 0.005]]}}, "notes_on_the_results": {"notes": ["DFT reaches this structure both by itself and after a learned potential has taken the relaxation's first steps. No distortion of lower symmetry was looked for, except any that an order of spins or orbitals brings, so the crystal may be unstable against one.", "Its volume ends 5% smaller than in the measured structure from which it began. The calculation leaves out thermal and zero-point expansion.", "The strongest bonds, judged by their lengths, form separate H₁₂SiC₄O₃ groups, and the shortest contact between those is H–O at 1.68 Å. Between atoms other than H it is O–O at 2.65 Å.", "The formation energy is relative to H₂ molecules, diamond Si, graphite and O₂ molecules.", "The relaxed crystal is itself among the listed phases, and the Materials Project or the COD lists a sample in its space group.", "No moments survive from a start with parallel spins.", "The band gap is indirect, from a point near k = (0, 0.33, 0) to Γ. At their nearest, the two edges' k-points lie 0.26 Å⁻¹ apart. The least direct gap lies at Γ. Here k is in the reciprocal axes of the conventional cell."]}, "run_times": {"relaxation_and_ground_state": ["The learned potential PET-MAD, first guess at the structure, which DFT may not use (80 atoms): 48 s on 4 vCPUs (AMD EPYC).", "r²SCAN+rVV10 single point, 2 runs (80 atoms, 18 k-points, spin-polarised): 11 to 27 s each on 16 vCPUs.", "r²SCAN+rVV10 relaxation, 4 runs (80 atoms): from 14 s (12 k-points, 10 steps) to 45 s (18 k-points, 14 steps) on 16 vCPUs, summing to 1.7 min.", "r²SCAN+rVV10 single point with band energies, 3 runs (80 atoms, 18 k-points): from 10 s (bands at 25 k-points) to 48 s (bands at 69 k-points) on 16 vCPUs, summing to 69 s.", "Together these used 59 vCPU-minutes."]}}